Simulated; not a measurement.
{"step": "Ru(EtCp)* + O* → Ru* + cyclo[C(CH2CH3)(O)CHCHCHCH]*", "abbreviations": {"EtCp": "ethylcyclopentadienyl, C7H9"}, "face": "Ru(10-15)", "about": "Part of a network of reactions for the thermal atomic layer deposition of Ru on itself. The slab was cut from the crystal at rev-vdW-DF2's lattice (a = 2.711, c = 4.276 Å), and is 7.2 Å thick, with its lowest 50% of atoms held. It has narrow (0001) terraces, between steps of both close-packed sorts. In rev-vdW-DF2's tests of this slab with Cl, CO and an adatom, a finer k-mesh than the energies' moved an energy of adsorption by up to 0.01 eV (0.6%), a wider cell (where the site was the same) by 0.01 eV (0.6%), and more held layers by 0.13 eV (7.0%), where the percentages are of those energies' mean size.", "method": "Plane-wave PAW DFT in our DFT code. rev-vdW-DF2 made the structures and vibrations, from starts that learned potentials proposed, and r²SCAN+rVV10, optB88-vdW and RPBE are single points on those structures. optB88-vdW is close kin to rev-vdW-DF2, so their agreement shows little, and RPBE has no dispersion, so it binds large fragments too weakly. A star marks what is adsorbed. Each fragment is alone in its cell on a clean face, where a film that grows is crowded and rough. Energies are electronic, with no zero-point energy unless they say so. The slab is Ru80, with its lowest 40 atoms held, in a cell of 1.35 nm² by 25 Å, with a dipole correction. Its k-mesh is 2×2 shifted for structures and 3×3 for energies, which are extrapolated from a Gaussian smearing of 0.2 eV. Each energy had a search for lower electronic states. rev-vdW-DF2's also tested for a magnet, and the other methods have spin only where it found one. Wavenumbers are with the slab held still, so by the reduced mass the stretch of a bond to one of its atoms is too low, by up to about half where that atom is much the lighter. Reactants and products are each at their lowest found, and apart, from runs that aren't among those timed here. Atoms count as bonded within 1.22 times the sum of their covalent radii plus 0.1 Å, and hollows of different stacking aren't told apart.", "search": "The learned potential PET-MAD began 64 scans, and refined the lowest. Another learned potential climbed from 32 copies of the lowest tops. A second search began from a low pose of Ru(EtCp)* that DFT had relaxed. DFT tried 2 of the lowest paths, and a lower one may exist. Moves between sites and conformers are taken to be faster than the step. One calculator jumped between all these structures, which is the likely cause of any warning on its trajectory's energy.", "known_errors": ["Against 15 barriers of small molecules on Ru, Rh, Ir and NiAl, derived from measurements (three are those of functionals that match molecular beams, one of them RPBE), the mean absolute error was 0.41 eV (46% of the mean size) in rev-vdW-DF2, 0.50 (55%) in r²SCAN+rVV10, 0.35 (39%) in optB88-vdW and 0.16 (18%) in RPBE. On average rev-vdW-DF2 put the 7 from the gas 0.56 eV (77%) too low, the 5 splittings on the surface 0.29 eV (31%) too low and the 3 recombinations 0.28 eV (22%) too high. In rev-vdW-DF2, 29 differences between them of over 0.2 eV (0.87 on average) were 58% off, and 86% had the right sign. So rev-vdW-DF2 missed our pass mark (0.2 eV and 25%, with differences under 50% off and 85% right in sign). RPBE met it. Trends between faces are barely tested. No measured case had a halogen, a precursor or a large ligand, or was on Mo or a silicide.", "In all 26 whole reactions that were checked against tabulated enthalpies (of metal halides, carbonyls and RuO₄), all four methods put the way from the gaseous precursor to the film too far uphill, by a mean 1.6 to 1.9 eV a molecule (47% to 57% of the mean size). Their spread doesn't show this error, and how it's shared among the steps is unknown.", "A random 162 steps were searched again on PET-MAD alone, about three times as hard and from another seed. In rev-vdW-DF2 its top was over 0.1 eV lower (about 14% of a typical barrier) in 24, and that much higher in 11. Only 10 of the lower ones were converged saddles that lead to the products, and those were at most 0.5 eV lower.", "As a test of the program alone, VASP made r²SCAN+rVV10 single points on the same structures for 1099 steps of smaller fragments without spin. Its barriers differed from our DFT code's by a mean 0.004 eV (0.6% of their mean size), and by at most 0.03."], "outcome": "The top is a saddle that was converged on DFT's forces, with a negative curvature along its mode. DFT relaxations from its two sides gave the structures before and after it. Those could stop at 0.05 eV/Å, so either may be a shelf and no true minimum. It's the highest point of a path of several stages, not all of which DFT followed.", "top_above_the_reactants_eV": {"rev-vdW-DF2": 2.66, "r²SCAN+rVV10": 2.89, "optB88-vdW": 2.64, "RPBE": 2.44, "range": "0.45 eV, 17% of their mean size (0.25 eV without RPBE)"}, "reaction_energy_eV": {"rev-vdW-DF2": 1.81, "r²SCAN+rVV10": 1.93, "optB88-vdW": 1.76, "RPBE": 1.96, "range": "0.20 eV, 11% of their mean size (0.17 eV without RPBE)", "signs": "agree"}, "rates": {"about": "By transition-state theory, at kT/h over the highest in free energy of the top and the two sides, with no tunnelling, diffusion or count of equivalent paths. Where two fragments meet, a constant is per site, and is to be multiplied by both coverages. The adsorbate's atoms vibrate harmonically on a rigid slab, with imaginary modes and those under 50 cm⁻¹ raised to that, which understates the entropy of what is loosely bound.", "°C": [200, 300, 400], "forward": {"rev-vdW-DF2_zero_point_change_to_the_top_eV": 0.01, "rev-vdW-DF2_prefactor_over_the_top_at_300_°C_per_s": "5.3e+12", "log10_rate_constant_per_s": {"rev-vdW-DF2": [-15.7, -10.7, -7.2], "r²SCAN+rVV10": [-18.1, -12.7, -8.9], "optB88-vdW": [-15.5, -10.5, -7.1], "RPBE": [-13.4, -8.8, -5.6], "range": [4.7, 3.9, 3.3], "range_without_RPBE": [2.6, 2.2, 1.8]}}, "backward": {"rev-vdW-DF2_zero_point_change_to_the_top_eV": -0.05, "rev-vdW-DF2_prefactor_over_the_top_at_300_°C_per_s": "6.2e+12", "log10_rate_constant_per_s": {"rev-vdW-DF2": [4.2, 5.7, 6.8], "r²SCAN+rVV10": [3.1, 4.8, 6.0], "optB88-vdW": [3.9, 5.4, 6.6], "RPBE": [8.1, 8.9, 9.5], "range": [5.0, 4.1, 3.5], "range_without_RPBE": [1.1, 0.9, 0.8]}}}, "in_rev-vdW-DF2": {"apart": {"Ru(EtCp)*": "Ru to 5 Ru; C to 1 Ru (×4)", "O*": "O to 2 Ru", "Ru*": "Ru to 5 Ru", "cyclo[C(CH2CH3)(O)CHCHCHCH]*": "O to 3 Ru; C to 1 Ru (×4)"}, "along_the_path": {"before": {"eV_against_the_top_on_the_structures_mesh": -0.57, "parting_Ru1–C16_Å": 2.36, "forming_C9–O18_Å": 1.41, "bonded": "Ru to 5 Ru; C to 1 Ru (×4); O to 1 Ru"}, "top": {"eV_against_the_top_on_the_structures_mesh": 0.0, "parting_Ru1–C16_Å": 3.28, "forming_C9–O18_Å": 1.41, "bonded": "Ru to 5 Ru; C to 1 Ru (×3); C to 2 Ru; O to 1 Ru"}, "after": {"eV_against_the_top_on_the_structures_mesh": -0.27, "parting_Ru1–C16_Å": 4.16, "forming_C9–O18_Å": 1.42, "bonded": "Ru to 5 Ru; C to 1 Ru (×4); O to 1 Ru"}}, "at_the_top": {"bonds_to_the_slab_Å": {"Ru1–Ru(s)": [2.5, 2.51, 2.52, 2.52, 2.75], "C10–Ru(s)": [2.22], "C12–Ru(s)": [2.19], "C14–Ru(s)": [2.24], "C16–Ru(s)": [2.37, 2.53], "O18–Ru(s)": [1.92]}, "own_bonds_Å": {"C2–C6": 1.53, "C6–C9": 1.54, "C9–C10": 1.53, "C10–C12": 1.43, "C12–C14": 1.45, "C9–C16": 1.55, "C14–C16": 1.44, "C9–O18": 1.41}, "bader_charge_e": -0.79, "bader_charges_e": {"Ru1": -0.07, "C2": 0.03, "C6": 0.05, "C9": 0.55, "C10": -0.12, "C12": -0.14, "C14": -0.14, "C16": -0.18, "O18": -0.96}, "work_function_eV": {"clean": 4.87, "with_it": 4.37}, "d_band_centre_of_the_bonded_atoms_when_clean_eV": -1.42, "largest_move_of_a_slab_atom_Å": 0.15, "wavenumbers_cm-1": "59i 62 91 102 121 123 129 174 194 235 258 305 341 358 415 504 542 559 638 689 727 769 775 794 841 869 917 940 950 995 1010 1018 1052 1096 1126 1173 1251 1277 1299 1316 1342 1357 1420 1445 1452 2763 2931 2942 2970 3004 3022 3025 3035 3106", "structure_Å": "Ru1 0.00 0.00 0.60; C2 -2.70 -1.58 4.27; H3 -1.76 -1.14 3.89; H4 -2.57 -1.73 5.35; H5 -2.83 -2.56 3.79; C6 -3.90 -0.67 3.99; H7 -3.75 0.32 4.44; H8 -4.81 -1.11 4.43; C9 -4.18 -0.49 2.48; C10 -5.32 0.49 2.20; H11 -6.36 0.25 2.44; C12 -4.79 1.82 2.14; H13 -5.31 2.75 2.40; C14 -3.39 1.69 1.82; H15 -2.66 2.51 1.81; C16 -3.06 0.28 1.74; H17 -2.00 -0.05 1.87; O18 -4.43 -1.77 1.94; Ru(s) -0.37 1.39 -1.46; Ru(s) -0.08 -1.40 -1.47; Ru(s) -2.44 -0.27 -0.65; Ru(s) 1.83 1.57 -0.13; Ru(s) 2.13 -1.11 -0.13; Ru(s) -4.66 0.96 0.13; Ru(s) -4.47 -1.88 0.02"}}, "notes_on_the_results": {"doubts": ["Ru(EtCp)* has a ring that lies on the slab, and holds its Ru by only one carbon, so it's well on the way to splitting."]}, "run_times": ["a search for a fragment's poses with the learned potential PET-MAD (97 atoms): 764 s on 16 vCPUs (AMD EPYC).", "a search for a step's saddles with the learned potential PET-MAD, 2 runs (98 atoms): 4,078 to 5,259 s each on 16 vCPUs (AMD EPYC).", "rev-vdW-DF2 search for a saddle and its ends in our DFT code, with the learned potential PET-MAD choosing the steps, 2 runs (98 atoms): 1,132 to 8,687 s each on 16 vCPUs (AMD EPYC, Intel Xeon).", "rev-vdW-DF2 relaxation of a slab in our DFT code (80 atoms): 45 s on 16 vCPUs (AMD EPYC).", "rev-vdW-DF2 single point on a slab in our DFT code, with a search for lower electronic states, 3 runs (80 to 98 atoms): 31 to 556 s each on 16 vCPUs (AMD EPYC).", "r²SCAN+rVV10 single point on a slab in our DFT code, with a search for lower electronic states, 2 runs (80 to 98 atoms): 170 to 317 s each on 16 vCPUs (AMD EPYC).", "optB88-vdW single point on a slab in our DFT code, with a search for lower electronic states, 2 runs (80 to 98 atoms): 45 to 158 s each on 16 vCPUs (AMD EPYC, Intel Xeon).", "RPBE single point on a slab in our DFT code, with a search for lower electronic states, 2 runs (80 to 98 atoms): 39 to 60 s each on 16 vCPUs (AMD EPYC).", "searches for saddles and their ends with a learned potential, and not DFT (98 atoms): 37 s on one shared H100.", "rev-vdW-DF2 force constants of an adsorbate by finite differences in our DFT code, 3 runs (98 atoms): 1,002 to 1,998 s each on 16 vCPUs (AMD EPYC, Intel Xeon)."]}